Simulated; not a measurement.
{"formula": "NaCa2SbCl8", "space_group": "P2/m", "property": "refractive index and optical absorption", "method": {"name": "r²SCAN+rVV10 by independent particles, moved to HSE06's gap, without excitons, local fields, phonons or spin–orbit coupling", "program": "dft", "known_error": "In our tests on 54 crystals with direct gaps over 1.2 eV, it missed the refractive index measured below the gap by 3% on average, while Abbe numbers were about a quarter too high, and absorption near the edge was often only half the measured."}, "notes": ["If p, d or f levels of Sb form a band edge, spin–orbit coupling mixes them, which can shrink the spread between polarisations.", "The onsets share the error of HSE06's gap. In our tests on 31 oxides and halides of Zn, Cd, Ga, In, Ge, Sn or Sb, HSE06's gap was nearly always narrower than the measured one, by 0.55 eV on average.", "Coordinates of k are in the reciprocal axes of the conventional cell.", "The remaining notes are on the crystal's structure and ground state.", "The gap of a halide in r²SCAN+rVV10 is typically 25 to 35% too narrow, by our tests.", "With spin–orbit coupling a gap in r²SCAN+rVV10 is usually too narrow, so it needn't be nearer the real one than the gap without."], "caution": "Some of these results are doubtful; see the notes after them.", "structure": {"cell": {"a": 6.12, "b": 8.231, "c": 6.445, "beta": 90.32}, "sites": [["Na", "1a", 0, 0, 0], ["Ca", "2l", 0.5, 0.2414, 0.5], ["Sb", "1b", 0, 0.5, 0], ["Cl", "2m", 0.2623, 0, 0.3396], ["Cl", "2n", 0.2547, 0.5, 0.3431], ["Cl", "4o", 0.24, 0.2625, 0.8446]], "relaxed_in": "r²SCAN+rVV10", "starting_structure": "a calculated one from the Alexandria database"}, "values": {"refractive_index_at_long_wavelengths": 1.86, "electronic_permittivity": 3.47, "refractive_index_at_589_nm": 1.93, "refractive_index_at_589_nm_by_polarisation": {"at 34° from a": 1.91, "at 35° from c": 1.92, "along b": 1.94}, "birefringence_at_long_wavelengths": 0.027, "birefringence_at_589_nm": 0.026, "abbe_number": 18, "onset_of_direct_absorption_at_1_per_μm_eV": 3.86, "onset_above_band_gap_eV": 0.0, "onset_of_direct_absorption_at_10_per_μm_eV": 4.07, "direct_absorption_at_589_nm_per_μm": 0, "efficiency_of_an_ideal_solar_cell_0.5_μm_thick_by_direct_absorption_percent": 0.1}, "ground_state": {"method": "r²SCAN+rVV10", "program": "dft", "energy_above_hull_meV_per_atom": 42, "magnetic_order": "none"}, "notes_on_the_results": {"notes": ["Every transition is moved up by 0.57 eV, which makes the least direct gap 3.86 eV, as in HSE06. That is also its band gap.", "The transition across r²SCAN+rVV10's least direct gap, at the zone-boundary point k = (0.5, 0.5, 0), is allowed: its Kane energy 2|p|²/m is 1.65 eV, as a mean over polarisations.", "Some polarisation reaches 1 per μm at 3.86 eV, and at 4.58 eV all of them do, a spread of 0.72 eV. The first polarisation lies at 25° from c and the last along b, 90° apart.", "Up to 11 eV, the mean ε₂, smoothed by 0.1 eV, has peaks of 1.6 at 4.2 eV, 4.9 at 4.9 eV and 3.8 at 7.0 eV.", "Spin–orbit coupling, which is left out, narrows the least direct gap by 0.11 eV, and may move the onsets by as much."]}, "run_times": {"this_property": ["HSE06 single point with band energies (12 atoms, 3×3×3 k-mesh, bands at 9 k-points): 29 s on 16 vCPUs (Intel Xeon).", "r²SCAN+rVV10 single point with independent-particle optics (12 atoms, 60 k-points, 119 bands, k·p interpolation between the k-points): 2.2 min on 4 vCPUs (Intel Xeon).", "r²SCAN+rVV10 single point with independent-particle optics (12 atoms, 60 k-points, 1 k-point for the optics, 36 empty bands): 58 s on 4 vCPUs (Intel Xeon).", "Together these used 21 vCPU-minutes."]}}